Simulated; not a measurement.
{"formula": "MgZr2Pt", "space_group": "P4mm", "property": "plasma frequency and Fermi velocity", "method": {"name": "r²SCAN", "program": "The DFT code and BoltzTraP2 26.3.1", "known_error": "In our tests on 28 metals, its plasma frequencies missed the measured ones by 13% in the median and were mostly too high, most of all in the magnets Fe and FeSn, at 1.7 and 2.6 times the measured."}, "notes": ["BoltzTraP2 interpolated the bands from 234 irreducible k-points. The sums over the Fermi surface are at 300 K, without spin–orbit coupling. The plasma frequency is Drude's, unscreened. All electrons are taken to have one mean free path λ, which isn't calculated. Correlations that make electrons heavier are left out."], "values": {"plasma_frequency_eV": 4.29, "rms_fermi_velocity_1e5_m_per_s": 5.45, "resistivity_times_mean_free_path_1e-16_ohm_m2": 15.2, "lowest_plasma_frequency_eV": 3.37, "highest_plasma_frequency_eV": 4.69, "resistivity_times_mean_free_path_along_best_axis_1e-16_ohm_m2": 12.8, "resistivity_times_mean_free_path_along_worst_axis_1e-16_ohm_m2": 24.5}, "structure": {"cell": {"a": 3.329, "c": 7.278}, "sites": [["Mg", "1a", 0, 0, 0], ["Zr", "1a", 0, 0, 0.4221], ["Zr", "1b", 0.5, 0.5, 0.7051], ["Pt", "1b", 0.5, 0.5, 0.211]], "relaxed_in": "r²SCAN", "starting_structure": "a calculated one from the Alexandria database"}, "ground_state": {"method": "r²SCAN", "program": "dft", "energy_above_hull_meV_per_atom": 89, "magnetic_order": "none"}, "notes_on_the_results": {"notes": ["The plasma frequency is 4.69 eV in the ab plane and 3.37 along c, with a root mean square of 4.29. On their own k-mesh, these sums have 0.48 states per eV and atom at the Fermi level.", "The resistivity times λ is 12.8 × 10⁻¹⁶ Ω m² in the ab plane and 24.5 along c, with a harmonic mean of 15.2."]}, "run_times": {"this_property": ["r²SCAN single point with band energies, 3 runs (4 atoms, 576 k-points): from 12 s (bands at 105 k-points) to 23 s (bands at 320 k-points) on 4 vCPUs (AMD EPYC), summing to 51 s.", "BoltzTraP2, band interpolation and Boltzmann transport, 2 runs (4 atoms, 3 bands): 4 s (105 irreducible k-points) and 4 s (234 irreducible k-points) on 4 vCPUs (Intel Xeon).", "Together these used 3.9 vCPU-minutes."]}}